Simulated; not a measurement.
{"series": "recombinative desorption, as the site changes (reaction: CH₃* + H* → CH₄(g); crystal: 4H-SiC; face: (0001) with bilayer steps; cover of the other sites: H)", "what_changes": "the site", "about": "These values are gathered from the members' own records, and the series may have further members that aren't given here. A pair of members is compared in the methods that have both. The methods disagree on it if two put it in opposite orders, each by more than any stated margin, and it's otherwise too close to tell if one is within that margin. Signs are counted likewise. A percentage is null where the mean size is within the margin. Agreement between methods doesn't show that they're right.", "quantities": [{"quantity": "the largest rise on the whole way from the reactants to the products, any desorption included, in eV", "methods_and_checks": ["Plane-wave PAW DFT on slabs in the DFT code, with no zero-point terms. A learned potential proposed the structures, r²SCAN+rVV10 converged them, and any other method is a single point on those. This sort of step missed our check against measurements. Against 6 measured barriers to the desorption of H₂ from Si, Ge and diamond, and of HCl and HBr from Ge, with zero-point terms added and the lowest of our mechanisms for each, r²SCAN+rVV10 was off by 0.33 eV on average (15% of their mean size), and too high in 4. On the same structures the error was 0.34 eV (15%) in HSE06-D3(BJ), 0.43 eV (19%) in rev-vdW-DF2, 0.49 eV (21%) in RPBE. Of 8 differences over 0.3 eV between those cases, r²SCAN+rVV10 had the right sign in 8, and was off by 0.63 eV (39%) on average. Most of the references rest on desorption peaks with an assumed prefactor, and are uncertain by about 15%. The largest misses, on diamond, are each for one mechanism. RPBE has no dispersion term, so can put a state that dispersion binds, as it does a large adsorbed molecule, far too high. The methods' agreement is therefore also counted without it."], "members": [{"member": "at an atom of a step's edge and a top atom bonded to it (C–CH₃ and Si–H)", "note": "No path was found."}, {"member": "at an atom of a step's edge and the lower terrace's nearest (C–CH₃ and Si–H)", "note": "Its own record lists a doubt.", "r²SCAN+rVV10": 3.25, "HSE06-D3(BJ)": 3.51, "rev-vdW-DF2": 3.35, "RPBE": 3.06}, {"member": "at two neighbouring atoms of a step's edge (C–CH₃ and C–H)", "note": "Its own record lists a doubt. One of its bonds parts where no saddle was located, so its value may be too low.", "r²SCAN+rVV10": 3.47, "HSE06-D3(BJ)": 3.78, "rev-vdW-DF2": 3.6, "RPBE": 3.34, "ωB97M-V": 4.08}], "agreement": {"margin": 0.03, "all methods but RPBE": {"on_each_member's_sign": {"agree": 2, "disagree": 0}, "on_each_pair's_order": {"agree": 1, "disagree": 0}}, "all methods": {"on_each_member's_sign": {"agree": 2, "disagree": 0}, "on_each_pair's_order": {"agree": 1, "disagree": 0}}, "HSE06-D3(BJ) against r²SCAN+rVV10": {"on_each_member's_sign": {"agree": 2, "disagree": 0}, "on_each_pair's_order": {"agree": 1, "disagree": 0}, "mean_difference": 0.285, "mean_absolute_difference_as_percent_of_the_mean_size": 8.5, "mean_absolute_difference_in_changes_between_members_as_percent_of_their_mean_size": 22.7}, "rev-vdW-DF2 against r²SCAN+rVV10": {"on_each_member's_sign": {"agree": 2, "disagree": 0}, "on_each_pair's_order": {"agree": 1, "disagree": 0}, "mean_difference": 0.115, "mean_absolute_difference_as_percent_of_the_mean_size": 3.4, "mean_absolute_difference_in_changes_between_members_as_percent_of_their_mean_size": 13.6}, "RPBE against r²SCAN+rVV10": {"on_each_member's_sign": {"agree": 2, "disagree": 0}, "on_each_pair's_order": {"agree": 1, "disagree": 0}, "mean_difference": -0.16, "mean_absolute_difference_as_percent_of_the_mean_size": 4.8, "mean_absolute_difference_in_changes_between_members_as_percent_of_their_mean_size": 27.3}}}, {"quantity": "the reaction energy, in eV", "methods_and_checks": ["Plane-wave PAW DFT on slabs in the DFT code, with no zero-point terms. A learned potential proposed the structures, r²SCAN+rVV10 converged them, and any other method is a single point on those. This sort of step missed our check against measurements. Against 6 measured barriers to the desorption of H₂ from Si, Ge and diamond, and of HCl and HBr from Ge, with zero-point terms added and the lowest of our mechanisms for each, r²SCAN+rVV10 was off by 0.33 eV on average (15% of their mean size), and too high in 4. On the same structures the error was 0.34 eV (15%) in HSE06-D3(BJ), 0.43 eV (19%) in rev-vdW-DF2, 0.49 eV (21%) in RPBE. Of 8 differences over 0.3 eV between those cases, r²SCAN+rVV10 had the right sign in 8, and was off by 0.63 eV (39%) on average. Most of the references rest on desorption peaks with an assumed prefactor, and are uncertain by about 15%. The largest misses, on diamond, are each for one mechanism. RPBE has no dispersion term, so can put a state that dispersion binds, as it does a large adsorbed molecule, far too high. The methods' agreement is therefore also counted without it."], "members": [{"member": "at an atom of a step's edge and a top atom bonded to it (C–CH₃ and Si–H)", "r²SCAN+rVV10": 1.8, "HSE06-D3(BJ)": 1.94, "rev-vdW-DF2": 1.74, "RPBE": 1.1, "ωB97M-V": 1.94}, {"member": "at an atom of a step's edge and the lower terrace's nearest (C–CH₃ and Si–H)", "note": "Its own record lists a doubt.", "r²SCAN+rVV10": 2.42, "HSE06-D3(BJ)": 2.73, "rev-vdW-DF2": 2.49, "RPBE": 1.79}, {"member": "at two neighbouring atoms of a step's edge (C–CH₃ and C–H)", "note": "Its own record lists a doubt.", "r²SCAN+rVV10": 2.93, "HSE06-D3(BJ)": 3.27, "rev-vdW-DF2": 3.1, "RPBE": 2.39, "ωB97M-V": 3.46}], "agreement": {"margin": 0.03, "all methods but RPBE": {"on_each_member's_sign": {"agree": 3, "disagree": 0}, "on_each_pair's_order": {"agree": 3, "disagree": 0}}, "all methods": {"on_each_member's_sign": {"agree": 3, "disagree": 0}, "on_each_pair's_order": {"agree": 3, "disagree": 0}}, "HSE06-D3(BJ) against r²SCAN+rVV10": {"on_each_member's_sign": {"agree": 3, "disagree": 0}, "on_each_pair's_order": {"agree": 3, "disagree": 0}, "mean_difference": 0.263, "mean_absolute_difference_as_percent_of_the_mean_size": 11.0, "mean_absolute_difference_in_changes_between_members_as_percent_of_their_mean_size": 17.7}, "rev-vdW-DF2 against r²SCAN+rVV10": {"on_each_member's_sign": {"agree": 3, "disagree": 0}, "on_each_pair's_order": {"agree": 3, "disagree": 0}, "mean_difference": 0.06, "mean_absolute_difference_as_percent_of_the_mean_size": 4.2, "mean_absolute_difference_in_changes_between_members_as_percent_of_their_mean_size": 20.4}, "ωB97M-V against r²SCAN+rVV10": {"on_each_member's_sign": {"agree": 2, "disagree": 0}, "on_each_pair's_order": {"agree": 1, "disagree": 0}, "mean_difference": 0.335, "mean_absolute_difference_as_percent_of_the_mean_size": 14.2, "mean_absolute_difference_in_changes_between_members_as_percent_of_their_mean_size": 34.5}, "RPBE against r²SCAN+rVV10": {"on_each_member's_sign": {"agree": 3, "disagree": 0}, "on_each_pair's_order": {"agree": 3, "disagree": 0}, "mean_difference": -0.623, "mean_absolute_difference_as_percent_of_the_mean_size": 26.2, "mean_absolute_difference_in_changes_between_members_as_percent_of_their_mean_size": 14.2}}}]}